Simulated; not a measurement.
{"formula": "MnSn2Br6", "space_group": "C2/m", "property": "effective masses", "method": {"name": "r²SCAN+U+rVV10 without spin–orbit coupling or phonons, as the bare bands' conductivity masses, averaged over each edge's carriers at 300 K", "program": "The DFT code and BoltzTraP2 26.3.1", "known_error": "We have no test on magnets, whose masses depend strongly on the functional and the U."}, "notes": ["A carrier's mass is the harmonic mean over directions.", "The distance to the next band is the least at one k-point, among the states within 0.1 eV of the edge.", "Spin–orbit coupling on its heavy atoms can change the masses markedly.", "The moments are held in their order, which a real crystal may have lost at 300 K. Another order, even of nearly the same energy, can halve or double a heavy mass.", "These masses can depend strongly on the U, and with the same U two codes differed by a quarter in one of our tests. Real carriers in such a crystal may hop as small polarons, which are left out.", "The remaining notes are on the crystal's structure and ground state.", "In our tests on five chlorides and bromides, the gap in r²SCAN with a U was up to 1.5 eV too narrow.", "r²SCAN+U+rVV10 can choose the wrong magnetic order, or give one to a crystal that really has none."], "caution": "The crystal's structure or ground state is in some doubt; see the notes after the results.", "values": {"electron_mass_mₑ": 0.65, "electron_masses_by_direction_mₑ": {"along b": 0.34, "at 6° from the normal to the ab plane": 0.95, "at 6° from a": 1.5}, "electron_density_of_states_mass_mₑ": 0.76, "effective_density_of_conduction_states_at_300_K_per_cm3": 1.7e+19, "distance_to_the_next_conduction_band_of_its_spin_eV": 0.33, "hole_mass_mₑ": 1.9, "hole_masses_by_direction_mₑ": {"at 4° from the normal to the bc plane": 1.2, "along b": 2.1, "at 4° from c": 3.9}, "hole_density_of_states_mass_mₑ": 3.3, "effective_density_of_valence_states_at_300_K_per_cm3": 1.5e+20, "distance_to_the_next_valence_band_of_its_spin_eV": 0.0}, "structure": {"cell": {"a": 14.825, "b": 4.095, "c": 8.746, "beta": 88.59}, "sites": [["Mn", "2a", 0, 0, 0], ["Sn", "4i", 0.3817, 0, 0.6286], ["Br", "4i", -0.0354, 0, 0.2959], ["Br", "4i", 0.2472, 0, 0.3183], ["Br", "4i", 0.3793, 0, 0.9526]], "relaxed_in": "r²SCAN+U+rVV10 (U = 1.7 eV on Mn)", "starting_structure": "a calculated one from the Alexandria database"}, "ground_state": {"method": "r²SCAN+U+rVV10", "program": "dft", "energy_above_hull_meV_per_atom": 12, "magnetic_order": "antiferromagnetic"}, "notes_on_the_results": {"notes": ["The magnetic cell is twice as large as the crystal's primitive cell. That folds the bands, so the next band can be the same one, brought from another wavevector.", "The remaining notes are on the crystal's structure and ground state.", "The crystal's relaxation moved far from the starting structure."]}, "run_times": {"this_property": ["r²SCAN+U+rVV10 single point with band energies, 7 runs (18 atoms, 81 k-points, spin-polarised): from 13 s (bands at 36 k-points) to 1.7 min (bands at 320 k-points) on 16 vCPUs, summing to 6.1 min.", "BoltzTraP2, band interpolation and Boltzmann transport (18 atoms, 14 bands, 510 irreducible k-points): 30 s on 4 vCPUs (AMD EPYC).", "Together these used 99 vCPU-minutes."]}}